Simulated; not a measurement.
{"formula": "K3NaMo2O8", "space_group": "C2/c", "property": "lattice thermal conductivity", "of": {"temperature_K": 300}, "method": {"name": "the phonons' Boltzmann equation with three-phonon, four-phonon and isotope scattering, and wave-like tunnelling between branches, on forces from r²SCAN", "program": "The DFT code, phono3py 4.13 and FourPhonon 1.3, with our own scripts for the force constants", "known_error": "In our tests near 300 K, some in PBEsol, crystals that were too anharmonic for this method or had imaginary modes came out at 0.3 to 4 times the measured value."}, "notes": ["An element's sites are numbered in the order in which the structure lists them.", "Wavevectors q are in the reciprocal axes of the conventional cell.", "The remaining notes are on the crystal's structure and ground state.", "In a wide-gap oxide of Ti, V, Nb, Ta, Mo or W, the gap in r²SCAN is typically 0 to 15% below the measured edge of absorption, by our tests."], "caution": "Some of these results are doubtful; see the notes after them.", "values": {"conductivity_W_per_m_K": null}, "structure": {"cell": {"a": 10.372, "b": 6.02, "c": 15.19, "beta": 89.42}, "sites": [["K", "4e", 0, 0.0665, 0.25], ["K", "8f", 0.1733, 0.473, 0.5844], ["Na", "4a", 0, 0, 0], ["Mo", "8f", 0.1611, 0.4754, 0.8612], ["O", "8f", 0.0733, 0.2259, 0.8764], ["O", "8f", 0.079, 0.3109, 0.4196], ["O", "8f", 0.1751, 0.4425, 0.2503], ["O", "8f", 0.1861, 0.0511, 0.0886]], "relaxed_in": "r²SCAN", "starting_structure": "a measured one from the Crystallography Open Database"}, "ground_state": {"method": "r²SCAN", "program": "dft", "energy_above_hull_meV_per_atom": 1, "magnetic_order": "none"}, "notes_on_the_results": {"notes": ["The conductivity isn't settled, since the calculation gives its phonons a mean width of 31.0% of their frequencies, counting none as over 100%, which is too wide for the method, whose limit is 8%. That width may be the method's error, since the crystal has stiff bonds, with phonons up to 935 cm⁻¹, and where such bonds swing, as in a molecular ion, this method can overstate four-phonon scattering. Without four-phonon scattering, whose calculated rates are unsure once they are so high, the mean width would be 7.1%. The fitted force constants give no imaginary phonon.", "The solution itself came to 0.52 W/(m K), as a mean over directions. That and the figures below may be far off, and count as no values. In our tests, crystals that were too anharmonic mostly came out at 0.4 to 0.9 times their measured conductivities, but CuI at 4 times. The force constants were fitted to the forces in 70 randomly displaced supercells, with Born charges found by perturbation theory with r²SCAN.", "By direction, the solution came to 0.48 W/(m K) along a, 0.51 along b and 0.56 along c, and its principal values are 0.47, 0.51 and 0.57. The lowest lies 20° from a.", "The heat capacity is 1.96 MJ/(m³ K). In displacements as large as classical thermal motion's, the cubic forces are 16% of the harmonic ones. The strongest bonds set that figure, which says little of a loosely held atom. Over all the modes, most of which carry little heat, the phonons' widths are on average 31.0% of their frequencies, and would be 7.1% without four-phonon scattering. Four-phonon collisions make 63% of the scattering of those that carry the heat.", "Half of the heat is carried by phonons below 53 cm⁻¹, and nine tenths below 333, in a spectrum that reaches 935 and whose widest gap runs from 369 to 822. Half is carried by free paths of over 0.39 nm, in modes that hold 2.6% of the heat capacity. Half is carried by phonons that are faster than 1.5 km/s, and half by those that live longer than 0.41 ps. These medians follow whichever modes still carry the heat, so more scattering can raise them.", "By frequency, in steps of 50 cm⁻¹ from zero, the shares of the heat are 49, 20, 7, 4, 3, 1, 10 and 4%, with 3% above 400. By branch, counted from the lowest at each wavevector, the first 6 carry 13, 20, 8, 5, 6 and 2%, and the other 78 together 46%.", "These are the 8 modes with the largest shares of the heat on this mesh of 210 wavevectors, each with its number of equivalent wavevectors, its frequency, speed and lifetime, and their joint share: branch 2 at q = (0, 0, 1/3), ×2, 16 cm⁻¹, 2.2 km/s, 6.7 ps, 6.8%; branch 1 at q = (1/5, 0, −1/3), ×2, 20 cm⁻¹, 2.1 km/s, 3.8 ps, 2.6%; branch 2 at q = (1/5, 0, 0), ×2, 15 cm⁻¹, 2.2 km/s, 3.3 ps, 2.5%; branch 2 at q = (0, 1/7, 1/3), ×4, 29 cm⁻¹, 2.1 km/s, 1.6 ps, 2.5%; branch 1 at q = (0, 0, 1/3), ×2, 14 cm⁻¹, 1.9 km/s, 2.6 ps, 1.9%; branch 2 at q = (0, 1/7, 0), ×2, 21 cm⁻¹, 2.5 km/s, 1.4 ps, 1.8%; branch 2 at q = (1/5, 1/7, 0), ×4, 21 cm⁻¹, 1.9 km/s, 1.5 ps, 1.8%; branch 3 at q = (0, 1/7, 0), ×2, 31 cm⁻¹, 2.8 km/s, 0.84 ps, 1.4%. The modes nearest Γ also stand for the longer waves that the mesh misses, so their shares, and those of the lowest frequencies, depend on the mesh. The four-phonon rates are sampled at random, so the lifetime and share of a mode that is scattered mostly that way can be far off.", "It would be 51% higher without four-phonon scattering, the same with one isotope of each element, and the same by relaxation times, which treat every collision as resisting the flow. Tunnelling between modes gives 84% of it, or 0.43 W/(m K), which is left out of the shares of the heat above. Our own correction for the longest sound waves, which phono3py's mesh samples poorly, gives 2% of the conductivity. In grains of 100 nm, whose walls scatter every phonon, it is 0.51 W/(m K), or 98% as much. That includes 0.43 W/(m K) of tunnelling, which was calculated again with the walls' scattering added to the modes' widths. Of the heat in those grains, tunnelling aside, half is carried below 56 cm⁻¹ and nine tenths below 335, and the lowest three branches carry 40%. With tunnelling, the conductivity within such a grain is 0.48 W/(m K) along a, 0.51 along b and 0.55 along c. Tunnelling isn't calculated again for the mean values without four-phonon scattering and with one isotope of each element, but is held at 0.43 W/(m K).", "By the fitted force constants, the lowest optical mode at Γ is 34 cm⁻¹, moving the atoms mostly along a, with 41% of its kinetic energy on Mo, 29% on O (13% on O2 and 10% on O4) and 23% on K (23% on K2); and the lowest mode of the waves that double the cell, at q = (0, 0, 1/2), is 21 cm⁻¹, moving the atoms mostly along a, with 42% of its kinetic energy on Mo, 28% on O and 26% on K (18% on K2). Under 40 cm⁻¹ the fit can be off by tens of cm⁻¹, and can hide a weak instability. A mode can be low because its atoms are heavy, so these shares needn't show which atom is held most loosely.", "At 300 K its phonons are strongly damped. Heat then also shifts their frequencies, which is left out, and can change the value by a third or more. The widths and the four-phonon share may be too high, and the conductivity too low, since the crystal has stiff bonds, with phonons up to 935 cm⁻¹, and where such bonds swing, as in a molecular ion, this method can overstate four-phonon scattering.", "A separate calculation of its harmonic spectrum, by frozen waves, found no imaginary mode at its own wavevectors."]}, "run_times": {"this_property": ["Drawing of randomly displaced supercells: 3 s on 4 vCPUs (AMD EPYC).", "r²SCAN single point, 68 runs: from 11 s (84 atoms, 4 k-points) to 43 s (140 atoms, 6 k-points) on 16 vCPUs (AMD EPYC), summing to 18 min.", "r²SCAN single point, 6 runs (84 atoms, 2 k-points): 14 to 16 s each on 4 vCPUs (AMD EPYC), summing to 91 s.", "r²SCAN DFPT permittivity and Born charges with their ground state (28 atoms, 24 k-points, further k-points of its own for the field's response): 15 s on 16 vCPUs (AMD EPYC).", "phono3py and FourPhonon, phonon Boltzmann transport with three-phonon scattering and randomly sampled four-phonon processes, after a fit of force constants to given forces (28 atoms, 210 three-phonon q-points): 9.6 min on 16 vCPUs (AMD EPYC).", "Together these used 7.7 vCPU-hours."]}}